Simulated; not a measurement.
{"formula": "LiPd2Au5", "space_group": "I4/mmm", "property": "electric field gradients and quadrupole couplings", "method": {"name": "r²SCAN", "program": "our DFT code", "known_error": "These runs use's own PAW data, which differ from the ground state's."}, "notes": ["The gradients are for atoms at rest. Vzz is the tensor's principal value of largest size. A coupling is the size of eQVzz/h, for the isotope's tabulated quadrupole moment Q (Stone, IAEA, INDC(NDS)-0833, 2021). A site's number counts its element's sites in the structure's order.", "Spin–orbit coupling is left out, which can move the gradients at and beside Au. In our tests it moved some heavy elements' by next to nothing, and Bi's in Bi₂Se₃ by over half."], "caution": "Some of these results are doubtful; see the notes after them.", "values": {"sites": {"Li": {"Vzz_1e21_V_per_m2": 0.01}, "Pd": {"Vzz_1e21_V_per_m2": 2.58, "asymmetry": 0.79, "isotope": "105Pd", "quadrupole_coupling_size_MHz": 41.1, "highest_NQR_line_MHz": 11.3}, "Au1": {"Vzz_1e21_V_per_m2": 8.71, "asymmetry": 0.0, "Vzz_axis": "along c (towards a neighbouring Li)", "isotope": "197Au", "quadrupole_coupling_size_MHz": 115, "highest_NQR_line_MHz": 57.6}, "Au2": {"Vzz_1e21_V_per_m2": 18.7, "asymmetry": 0.11, "Vzz_axis": "towards a neighbouring Li", "isotope": "197Au", "quadrupole_coupling_size_MHz": 247, "highest_NQR_line_MHz": 124}}}, "structure": {"cell": {"a": 6.63, "c": 5.98}, "sites": [["Li", "2a", 0, 0, 0], ["Pd", "4c", 0, 0.5, 0], ["Au", "2b", 0, 0, 0.5], ["Au", "8f", 0.25, 0.25, 0.25]], "relaxed_in": "r²SCAN", "starting_structure": "a calculated one from the Alexandria database"}, "ground_state": {"method": "r²SCAN", "program": "our DFT code", "energy_above_hull_meV_per_atom": 25, "magnetic_order": "none"}, "notes_on_the_results": {"notes": ["By Löwdin's projections in our DFT code, Au1's d orbitals hold 9.74 electrons, and dxy + dx²−y² − (dxz + dyz)/2 − dz² is 0.00, with z along the axis of Vzz; Au2's d orbitals hold 9.77 electrons, and dxy + dx²−y² − (dxz + dyz)/2 − dz² is −0.03, with z along the axis of Vzz. These counts move charge from anions to cations, so they compare only between sites with like neighbours, and to about 0.03 electron. A positive imbalance makes Vzz more positive, but uneven p orbitals, which aren't counted, often outweigh it.", "The gradient at Pd is what is left of large parts that cancel. In our repeats of gradients over 0.3 × 10²¹ V/m² that passed our other checks, our DFT code's and VASP's sizes differed by over a quarter at 3 of 36 sites of Pd.", "The gradient at Au1 and Au2 is less sure than the known error says. Those of linear gold(I) were 11 to 38% too small, and those of square-planar gold(III) up to 1.9 mm/s off, most of all where the measured one is near zero.", "At Li and Pd, a coarser mesh of k-points may change the gradient by up to a quarter, or by 0.04 × 10²¹ V/m² where it is small.", "At Li the asymmetry comes out as 0.00, and 7Li's coupling and highest NQR line as 0.007 and 0.0035 MHz. Only Vzz is given as a value, and it shows only that the gradient is near zero, since in a metal so small a one may be mostly the k-mesh's noise."]}, "run_times": {"this_property": ["Our DFT code, r²SCAN single point with electric field gradients (8 atoms, 2,916 k-points): 70 s on 4 vCPUs (Intel Xeon).", "Our DFT code, r²SCAN single point with electric field gradients on a coarser k-mesh as a check (8 atoms, 1,372 k-points): 23 s on 4 vCPUs (Intel Xeon).", "Our DFT code, r²SCAN single point (8 atoms, 9×9×9 k-mesh): 33 s on 4 vCPUs (Intel Xeon).", "Together these used 8.4 vCPU-minutes."]}}